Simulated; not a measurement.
{"formula": "TaW7", "space_group": "P4/mmm", "property": "electric field gradients and quadrupole couplings", "method": {"name": "r²SCAN", "program": "dft", "known_error": "In our tests on 74 crystals, 83 quadrupole couplings of various elements lay typically 10% from the measured ones, and within 25% four times in five, though small ones can be far off."}, "notes": ["The gradients are for atoms at rest. Vzz is the tensor's principal value of largest size. A coupling is the size of eQVzz/h, for the isotope's tabulated quadrupole moment Q (Stone, IAEA, INDC(NDS)-0833, 2021). A site's number counts its element's sites in the structure's order.", "Spin–orbit coupling is left out, which can move the gradients at and beside Ta and W. In our tests it moved some heavy elements' by next to nothing, and Bi's in Bi₂Se₃ by over half.", "We haven't compared a gradient at W1, W2 and W4 with measurement, so the known error doesn't cover it."], "caution": "Some of these results are doubtful; see the notes after them.", "structure": {"cell": {"a": 4.498, "c": 6.374}, "sites": [["Ta", "1a", 0, 0, 0], ["W", "1b", 0, 0, 0.5], ["W", "1c", 0.5, 0.5, 0], ["W", "1d", 0.5, 0.5, 0.5], ["W", "4i", 0, 0.5, 0.2524]], "relaxed_in": "r²SCAN", "starting_structure": "a calculated one from the Open Quantum Materials Database"}, "values": {"sites": {"Ta": {"Vzz_1e21_V_per_m2": 1.28, "asymmetry": 0.0, "Vzz_axis": "along c", "isotope": "181Ta", "quadrupole_coupling_size_MHz": 97.8, "highest_NQR_line_MHz": 21.0}, "W1": {"Vzz_1e21_V_per_m2": -5.47, "asymmetry": 0.0}, "W2": {"Vzz_1e21_V_per_m2": 6.16, "asymmetry": 0.0}, "W3": {"Vzz_1e21_V_per_m2": null}, "W4": {"Vzz_1e21_V_per_m2": -2.16, "asymmetry": 0.92}}}, "ground_state": {"method": "r²SCAN", "program": "dft", "energy_above_hull_meV_per_atom": 2, "magnetic_order": "none"}, "notes_on_the_results": {"notes": ["In 10²¹ V/m², Vzz comes out as −0.44 (asymmetry 0.00) at W3. That isn't given as a value, since it changes much with the k-points.", "At Ta, a coarser mesh of k-points changes the gradient by 10%.", "By Löwdin's projections, Ta's d orbitals hold 4.13 electrons, and dxy + dx²−y² − (dxz + dyz)/2 − dz² is 0.00, with z along the axis of Vzz. These counts move charge from anions to cations, so they compare only between sites with like neighbours, and to about 0.03 electron. A positive imbalance makes Vzz more positive, but uneven p orbitals, which aren't counted, often outweigh it.", "At W1, W2 and W4, a coarser mesh of k-points may change the gradient by up to a quarter, or by 0.04 × 10²¹ V/m² where it is small.", "Where the asymmetry is near 1, Vzz's sign and axis say little."]}, "run_times": {"this_property": ["r²SCAN single point with electric field gradients (8 atoms, 2,916 k-points): 7 s on 16 vCPUs (AMD EPYC).", "r²SCAN single point with electric field gradients (8 atoms, 1,372 k-points): 19 s on 4 vCPUs (AMD EPYC).", "r²SCAN single point (8 atoms, 640 k-points): 16 s on 4 vCPUs (AMD EPYC).", "Together these used 4.2 vCPU-minutes."]}}